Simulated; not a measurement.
{"formula": "Sc2Co3Pt", "space_group": "R-3m", "property": "Bader charges", "method": {"name": "r²SCAN, with Bader's analysis of the density", "program": "our DFT code", "known_error": "In our tests on over 100 crystals, our DFT code's and VASP's mean charges of an element differed by 0.01 e in the median, and by about 0.3 e at most, in perchlorates, where our DFT code's match a calculation with all the electrons."}, "notes": ["A Bader charge is not an oxidation state: in a salt it's usually smaller, and in an alloy it also counts how the atoms share the space.", "Our own script averages the atoms' charges, and gives any maximum of the density on a bond between two like atoms of a non-metal or metalloid to those atoms.", "Electrons between the atoms, as in an electride, count as an atom's unless the density has a maximum there.", "The values leave out spin–orbit coupling.", "The remaining notes are on the crystal's structure and ground state.", "r²SCAN puts the magnetic metals Cr, Fe and Co too low in energy beside many of their compounds, so one that has been made can seem unstable, most of all where that element is among its competing phases.", "r²SCAN can give a metal moments that are too large, or that the real one lacks, and can choose the wrong order."], "structure": {"cell": {"a": 4.805, "c": 13.248}, "sites": [["Sc", "6c", 0, 0, 0.3855], ["Co", "9d", 0.5, 0, 0.5], ["Pt", "3a", 0, 0, 0]], "relaxed_in": "r²SCAN", "starting_structure": "a calculated one from the Alexandria database"}, "values": {"mean_charges_e": {"Sc": 1.54, "Co": -0.45, "Pt": -1.73}, "mean_basin_volumes_Å3": {"Sc": 10.8, "Co": 14.5, "Pt": 23.2}}, "ground_state": {"method": "r²SCAN", "program": "our DFT code", "energy_above_hull_meV_per_atom": 8, "magnetic_order": "ferromagnetic"}, "run_times": {"this_property": ["Our DFT code, r²SCAN single point with Bader charges (6 atoms, 1,200 k-points, spin-polarised): 75 s on 4 vCPUs (AMD EPYC)."]}}